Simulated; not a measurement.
{"formula": "BaInCrF6", "space_group": "P3m1", "property": "orbital make-up of the electronic states", "method": {"name": "r²SCAN+U (U = 1 eV on Cr), with Löwdin's projections of the states", "program": "our DFT code", "known_error": "In our tests on eleven compounds of Cr to Ni, VASP's U, which acts on other orbitals than our DFT code's, gave the d states 1 to 9 points more of the valence edge, in one made the lowest empty state another band's, and moved the d states' centre up by up to 0.4 eV and the anion's p down by up to 0.6 in the five where those were compared, while another choice of orbitals often changes a share by 10 to 60% of itself."}, "notes": ["Our DFT code projects the states on free atoms' orbitals, made orthogonal by Löwdin's method, and our own script averages over energy, so counts and shares are approximate.", "A shell's centre is the mean energy of the middle 80% of its filled states, over all its element's atoms, and its marks are the means around their 10% and 90% points. Its count includes its share of the bonds, so a formally empty shell has one too.", "What a shell has below the lowest energy that is counted, as in the 2s bands of N, O and F, is left out, so its count can be short.", "Energies are from the valence-band top, and states are counted down to −12 eV, or −17 for Ba 5p and In 5s. A shell may have gaps between its marks, so its centre is a mean and needn't be a level. Weight in a distant band can pull a mark far out, and the centre too.", "The U lowers the filled states of the shell that it acts on and raises the empty ones, so these figures depend on its size.", "The shares of the highest filled and the lowest empty state are means over any states that are degenerate with them. Those within 0.3 eV can differ, since a flatter band nearby can outweigh that state.", "The rest of the states lies in shells that aren't named, such as most elements' outer s, or in no orbital, as between the atoms. Most metals' empty p shells aren't projected on, so their neighbours' counts and shares take in part of that weight.", "The empty d shell of Ba is projected on for the shares, and not for the counts.", "The d shell of Ba is wide enough to take in part of the neighbours' states, so its weight in the filled states can be too high.", "These states are calculated without spin–orbit coupling, which would split Ba 5p and In 5p.", "The remaining notes are on the crystal's structure and ground state.", "In our tests on five chlorides and bromides, the gap in r²SCAN with a U was up to 1.5 eV too narrow. We have tested no fluoride, whose gap may be several eV too narrow.", "r²SCAN+U can choose the wrong magnetic order, or give one to a crystal that really has none."], "caution": "The crystal's structure or ground state is in some doubt; see the notes after the results.", "structure": {"cell": {"a": 5.759, "c": 4.664}, "sites": [["Ba", "1a", 0, 0, 0], ["In", "1b", "1/3", "2/3", 0.4642], ["Cr", "1c", "2/3", "1/3", 0.6825], ["F", "3d", 0.5083, 0.4917, 0.9132], ["F", "3d", 0.8323, 0.1677, 0.4713]], "relaxed_in": "r²SCAN+U (U = 1 eV on Cr)", "starting_structure": "a calculated one from the Alexandria database"}, "values": {"filled_shells": {"Ba 5p": {"electrons_per_atom": 5.9, "centre_eV": -11.78, "lower_mark_eV": -11.9, "upper_mark_eV": -11.0}, "In 5s": {"electrons_per_atom": 1.9, "centre_eV": -1.31, "lower_mark_eV": -5.9, "upper_mark_eV": -0.2}, "In 5p": {"electrons_per_atom": 0.5, "centre_eV": -4.73, "lower_mark_eV": -7.3, "upper_mark_eV": -1.4}, "Cr 3d": {"electrons_per_atom": 3.9, "centre_eV": -3.03, "lower_mark_eV": -5.9, "upper_mark_eV": -1.1}, "F 2p": {"electrons_per_atom": 5.7, "centre_eV": -4.53, "lower_mark_eV": -5.9, "upper_mark_eV": -3.3}}, "shares_within_0.3_eV_of_the_valence_band_top_percent": {"In 5s": 61, "F 2p": 27, "Cr 3d": 6, "Ba 5d": 3, "In 5p": 2, "the rest": 2}, "shares_within_0.3_eV_of_the_conduction_band_bottom_percent": {"Cr 3d": 70, "F 2p": 18, "In 5p": 2, "Ba 5d": 2, "the rest": 7}, "shares_of_the_highest_filled_state_percent": {"In 5s": 57, "F 2p": 29, "Cr 3d": 8, "Ba 5d": 3, "In 5p": 1, "the rest": 1}, "shares_of_the_lowest_empty_state_percent": {"Cr 3d": 68, "F 2p": 14, "In 5p": 6, "In 5s": 1, "Ba 5d": 1, "the rest": 9}, "other_spins_edge_below_the_valence_band_top_eV": 0.1, "other_spins_edge_above_the_conduction_band_bottom_eV": 0.83, "top_and_bottom_have_opposite_spins": false}, "ground_state": {"method": "r²SCAN+U", "program": "our DFT code", "energy_above_hull_meV_per_atom": 44, "magnetic_order": "ferromagnetic", "kind_of_order_is_decided_in_this_method": false}, "notes_on_the_results": {"notes": ["The highest energy at which Ba 5p holds most of the states is −11.61 eV, and the next band begins 5.10 eV above that.", "The remaining notes are on the crystal's structure and ground state.", "The magnetic order is undecided, since the lowest states are too close to rank with confidence.", "The gap depends on the order: in r²SCAN+U and on the same k-points, another state, with opposed spins and no net moment, has a gap that is 0.14 eV wider."]}, "run_times": {"this_property": ["Our DFT code, r²SCAN+U single point with density of states, 2 runs (9 atoms, 150 k-points, 1,452-point k-mesh for the density of states, spin-polarised): 26 to 27 s each on 16 vCPUs (AMD EPYC).", "Of these, the runs added for the analysis of the shells (methods run: r²SCAN+U) used 6.9 vCPU-minutes.", "Of these, the runs added for the analysis of the band edges (methods run: r²SCAN+U) used 7.2 vCPU-minutes.", "A calculation may also rest on runs that weren't added for it."]}}